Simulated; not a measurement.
{"formula": "MgAgSb", "space_group": "I-4c2", "property": "elastic stiffness", "method": {"name": "r²SCAN, from the stresses under small strains with the atoms relaxed, at 0 K", "program": "dft", "known_error": "In our tests of r²SCAN on semiconductors and insulators without moments, the bulk modulus was typically 6% from the measured one (167 crystals), and the shear modulus 4%, mostly too high (57)."}, "notes": ["The values leave out spin–orbit coupling."], "caution": "Some of these results are doubtful; see the notes after them.", "values": {"bulk_modulus_GPa": null, "shear_modulus_GPa": null, "young_modulus_GPa": null, "poisson_ratio": null, "elastically_stable": null, "elastic_constants_GPa": null, "density_g_per_cm3": 6.27}, "structure": {"cell": {"a": 9.221, "c": 12.653}, "sites": [["Mg", "16i", 0.0276, 0.2809, 0.1133], ["Ag", "4a", 0, 0, 0.25], ["Ag", "4b", 0, 0, 0], ["Ag", "8e", 0.2801, 0.2801, 0.25], ["Sb", "16i", 0.0267, 0.2661, 0.3832]], "relaxed_in": "r²SCAN", "starting_structure": "a measured one from the Crystallography Open Database"}, "ground_state": {"method": "r²SCAN", "program": "dft", "energy_above_hull_meV_per_atom": 23, "magnetic_order": "none"}, "notes_on_the_results": {"notes": ["A strain of about 1% moves atoms by up to 0.17 Å, too far for the stresses to be taken as linear in it, so there are no reliable elastic constants. The crystal is very soft along that motion, or unstable. Atoms of the site Ag2, counting that element's sites in the structure's order, move furthest, one of them roughly along c, under the strain ε₃ = +1%, ε₆ = −1.5% (x along a and y in the plane of a and b).", "A linear fit to the stresses all the same gives, in GPa, C₁₁ = 102, C₁₂ = 34.3, C₁₃ = 57.0, C₃₃ = 68.9, C₄₄ = 36.1, C₆₆ = 9.3 (atoms relaxed under strains of about 1%, x along a and y in the plane of a and b). Hill's mean of those gives a bulk modulus of 62.9 GPa and a shear modulus of 20.0 GPa. These numbers may be far off, and don't count as results.", "The remaining notes are on the crystal's structure and ground state.", "In r²SCAN, a gap as narrow as this crystal's is often half the real one, or less."]}, "run_times": {"this_property": ["r²SCAN relaxation in a fixed cell for the elastic constants, 3 runs (24 atoms, 8×8×8 k-mesh): from 58 s (7 steps) to 87 s (10 steps) on one H100 GPU, summing to 3.7 min.", "r²SCAN relaxation in a fixed cell for the elastic constants (24 atoms, 8×8×8 k-mesh, 6 steps): 10 min on 16 vCPUs (AMD EPYC).", "Together these used 2.7 vCPU-hours and 3.7 min of an H100."]}}